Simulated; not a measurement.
{"formula": "Ba2La2O5", "space_group": "Pnma", "property": "phonon spectrum", "method": {"name": "harmonic phonons by finite displacements in r²SCAN", "program": "The DFT code for the forces and phonopy 4.13 for the interpolation, with our own scripts for the force constants and sums", "known_error": "In our tests of r²SCAN on insulators without moments, the highest optical frequency at Γ, without any longitudinal shift, was typically 1.3% from the measured one (91 crystals) and the entropy at 298 K 1.2% (62), with nine in ten within about 6 and 4%, but one soft polar mode was 30% too low."}, "notes": ["The force constants are from frozen waves at 8 distinct wavevectors, on a superlattice that is at least 13 Å across.", "The LO–TO splitting is from Born charges and ε∞ found by perturbation theory with r²SCAN.", "The sums over the modes are given whether or not the crystal survives to each temperature, and leave out anharmonicity and thermal expansion.", "An instability between the calculated wavevectors could be missed, as could a weak one to a uniform strain.", "The Debye temperature is that of a Debye spectrum with the same mean frequency, and can lie far from the usual one, which rests on the sound waves.", "The dispersion's lines are in the reciprocal axes of the conventional cell, and run from Γ up to the wave that doubles the primitive cell. A point with * is interpolated, which is least sure for the lowest branches, and can make a real mode imaginary. At ζ = 0 the longitudinal modes have their shift for that direction. Only the lowest and the highest modes are listed, and … stands for the rest.", "Wavevectors q are in the reciprocal axes of the conventional cell.", "The remaining notes are on the crystal's structure and ground state.", "The gap in r²SCAN is typically 20 to 30% too narrow, by our tests."], "caution": "The crystal's structure or ground state is in some doubt; see the notes after the results.", "values": {"has_imaginary_modes": false, "highest_frequency_cm-1": 570, "optical_frequencies_at_gamma_cm-1": [34, 40, 40, 49, 50, 56, 57, 66, 67, 67, 72, 75, 76, 79, 80, 81, 81, 86, 91, 93, 97, 100, 102, 103, 104, 107, 108, 108, 113, 116, 116, 117, 120, 124, 127, 131, 131, 135, 141, 142, 142, 144, 146, 148, 149, 160, 167, 170, 171, 173, 173, 176, 189, 189, 196, 196, 197, 210, 213, 219, 227, 233, 237, 240, 244, 244, 244, 245, 246, 256, 261, 263, 264, 265, 272, 273, 281, 286, 293, 294, 308, 315, 315, 319, 332, 333, 334, 336, 348, 348, 353, 356, 365, 365, 366, 370, 370, 418, 525, 529, 536, 541, 547, 565, 570], "frequencies_at_zone_boundary_cm-1": {"q = (0, 1/2, 0)": [20, 20, 22, 22, 38, 38, 50, 50, 56, 56, 64, 64, 66, 66, 78, 78, 80, 80, 88, 88, 90, 90, 92, 92, 100, 100, 105, 105, 108, 108, 110, 110, 111, 111, 123, 123, 126, 126, 133, 133, 138, 138, 142, 142, 144, 144, 154, 154, 164, 164, 169, 169, 175, 175, 185, 185, 194, 194, 197, 197, 213, 213, 219, 219, 241, 241, 242, 242, 246, 246, 256, 256, 256, 256, 262, 262, 269, 269, 278, 278, 301, 301, 309, 309, 315, 315, 332, 332, 335, 335, 348, 348, 356, 356, 365, 365, 365, 365, 370, 370, 526, 526, 534, 534, 544, 544, 568, 568], "q = (1/2, 0, 0)": [35, 35, 38, 38, 50, 50, 53, 53, 54, 54, 61, 61, 61, 61, 67, 67, 72, 72, 79, 79, 80, 80, 86, 86, 97, 97, 97, 97, 101, 101, 117, 117, 121, 121, 123, 123, 131, 131, 132, 132, 144, 144, 145, 145, 152, 152, 152, 152, 157, 157, 167, 167, 168, 168, 172, 172, 199, 199, 208, 208, 211, 211, 220, 220, 222, 222, 242, 242, 244, 244, 249, 249, 251, 251, 261, 261, 261, 261, 271, 271, 307, 307, 322, 322, 323, 323, 332, 332, 347, 347, 347, 347, 372, 372, 379, 379, 384, 384, 385, 385, 516, 516, 538, 538, 541, 541, 554, 554], "q = (0, 0, 1/2)": [37, 37, 48, 48, 49, 49, 54, 54, 59, 59, 59, 59, 65, 65, 67, 67, 74, 74, 84, 84, 87, 87, 88, 88, 94, 94, 95, 95, 101, 101, 103, 103, 114, 114, 122, 122, 125, 125, 135, 135, 141, 141, 144, 144, 150, 150, 152, 152, 159, 159, 163, 163, 172, 172, 175, 175, 192, 192, 210, 210, 215, 215, 218, 218, 225, 225, 231, 231, 238, 238, 244, 244, 253, 253, 256, 256, 260, 260, 280, 280, 302, 302, 309, 309, 323, 323, 336, 336, 338, 338, 356, 356, 356, 356, 364, 364, 401, 401, 407, 407, 516, 516, 533, 533, 537, 537, 564, 564], "q = (1/2, 0, 1/2)": [39, 39, 48, 48, 58, 58, 66, 66, 67, 67, 68, 68, 70, 70, 71, 71, 75, 75, 76, 76, 78, 78, 80, 80, 82, 82, 86, 86, 106, 106, 109, 109, 110, 110, 112, 112, 125, 125, 126, 126, 126, 126, 128, 128, 159, 159, 161, 161, 161, 161, 166, 166, 185, 185, 188, 188, 197, 197, 198, 198, 201, 201, 204, 204, 227, 227, 231, 231, 239, 239, 245, 245, 249, 249, 257, 257, 263, 263, 264, 264, 312, 312, 312, 312, 332, 332, 333, 333, 337, 337, 339, 339, 381, 381, 383, 383, 391, 391, 391, 391, 511, 511, 530, 530, 543, 543, 554, 554], "q = (0, 1/2, 1/2)": [40, 40, 46, 46, 50, 50, 54, 54, 54, 54, 59, 59, 67, 67, 73, 73, 75, 75, 77, 77, 84, 84, 90, 90, 93, 93, 96, 96, 102, 102, 105, 105, 113, 113, 122, 122, 125, 125, 136, 136, 141, 141, 147, 147, 148, 148, 150, 150, 158, 158, 162, 162, 174, 174, 175, 175, 194, 194, 207, 207, 216, 216, 217, 217, 226, 226, 230, 230, 235, 235, 248, 248, 252, 252, 254, 254, 265, 265, 277, 277, 305, 305, 307, 307, 323, 323, 336, 336, 338, 338, 355, 355, 356, 356, 364, 364, 400, 400, 408, 408, 516, 516, 532, 532, 538, 538, 564, 564], "q = (1/2, 1/2, 1/2)": [42, 42, 42, 42, 63, 63, 63, 63, 68, 68, 68, 68, 71, 71, 71, 71, 77, 77, 77, 77, 78, 78, 78, 78, 83, 83, 83, 83, 108, 108, 108, 108, 114, 114, 114, 114, 119, 119, 119, 119, 132, 132, 132, 132, 155, 155, 155, 155, 166, 166, 166, 166, 187, 187, 187, 187, 198, 198, 198, 198, 202, 202, 202, 202, 229, 229, 229, 229, 243, 243, 243, 243, 253, 253, 253, 253, 263, 263, 263, 263, 312, 312, 312, 312, 332, 332, 332, 332, 338, 338, 338, 338, 382, 382, 382, 382, 392, 392, 392, 392, 519, 519, 519, 519, 550, 550, 550, 550], "q = (1/2, 1/2, 0)": [43, 43, 43, 43, 47, 47, 47, 47, 54, 54, 54, 54, 69, 69, 69, 69, 74, 74, 74, 74, 83, 83, 83, 83, 98, 98, 98, 98, 107, 107, 107, 107, 123, 123, 123, 123, 135, 135, 135, 135, 141, 141, 141, 141, 152, 152, 152, 152, 162, 162, 162, 162, 170, 170, 170, 170, 202, 202, 202, 202, 217, 217, 217, 217, 229, 229, 229, 229, 247, 247, 247, 247, 258, 258, 258, 258, 266, 266, 266, 266, 312, 312, 312, 312, 330, 330, 330, 330, 347, 347, 347, 347, 375, 375, 375, 375, 385, 385, 385, 385, 524, 524, 524, 524, 550, 550, 550, 550]}, "dispersion_cm-1": {"(ζ, 0, 0)": {"ζ = 0": [0, 0, 0, 34, 40, 45, 49, 50, 56, 57, 66, 67, 67, 73, 75, 76, 79, "…", 541, 541, 547, 565, 570], "ζ = 1/4*": [23, 23, 38, 43, 44, 47, 48, 49, 50, 56, 62, 62, 69, 71, 71, "…", 535, 544, 546, 558, 565], "ζ = 1/2": [35, 35, 38, 38, 50, 50, 53, 53, 54, 54, 61, 61, 61, 61, 67, 67, 72, 72, 79, 79, 80, 80, 86, 86, 97, 97, 97, 97, 101, 101, "…", 385, 385, 516, 516, 538, 538, 541, 541, 554, 554]}, "(0, ζ, 0)": {"ζ = 0": [0, 0, 0, 35, 40, 40, 49, 50, 56, 57, 66, 67, 67, 72, 75, 76, 79, "…", 536, 541, 547, 565, 570], "ζ = 1/4*": [10, 11, 19, 30, 33, 42, 54, 54, 56, 56, 59, 60, 71, 74, 74, 76, "…", 536, 542, 546, 566, 569], "ζ = 1/2": [20, 20, 22, 22, 38, 38, 50, 50, 56, 56, 64, 64, 66, 66, 78, 78, 80, 80, 88, 88, 90, 90, 92, 92, 100, 100, 105, 105, 108, 108, "…", 370, 370, 526, 526, 534, 534, 544, 544, 568, 568]}, "(0, 0, ζ)": {"ζ = 0": [0, 0, 0, 34, 40, 40, 49, 50, 57, 58, 66, 67, 67, 72, 75, 76, 79, "…", 536, 541, 549, 565, 570], "ζ = 1/4*": [22, 28, 36, 39, 46, 46, 53, 53, 58, 58, 59, 63, 68, 70, 72, "…", 528, 550, 557, 557, 565], "ζ = 1/2": [37, 37, 48, 48, 49, 49, 54, 54, 59, 59, 59, 59, 65, 65, 67, 67, 74, 74, 84, 84, 87, 87, 88, 88, 94, 94, 95, 95, 101, 101, "…", 407, 407, 515, 515, 533, 533, 537, 537, 564, 564]}}, "density_of_states": {"bin_width_cm-1": 40, "percent_of_modes": [2, 15, 15, 13, 9, 9, 10, 4, 8, 6, 1, 0, 1, 5, 1]}, "mean_frequency_cm-1": 211, "mean_frequency_by_element_cm-1": {"Ba": 94, "La": 133, "O": 288}, "debye_temperature_of_the_mean_frequency_K": 404, "widest_gap_cm-1": 67, "branch_groups": [{"branches": 100, "range_cm-1": [0, 418], "kinetic_energy_percent": {"O": 52, "Ba": 24, "La": 24}}, {"branches": 8, "range_cm-1": [485, 570], "kinetic_energy_percent": {"O": 97}}], "zero_point_energy_meV_per_atom": 39.2, "vibrational_free_energy_meV_per_atom": {"50 K": 38, "100 K": 34, "200 K": 16, "298 K": -12, "600 K": -139, "1000 K": -366}, "vibrational_entropy_J_per_K_mol_atoms": {"50 K": 4.2, "100 K": 11.3, "200 K": 23.2, "298 K": 31.7, "600 K": 48.1, "1000 K": 60.6}, "isochoric_heat_capacity_J_per_K_mol_atoms": {"50 K": 7.1, "100 K": 13.8, "200 K": 20.1, "298 K": 22.4, "600 K": 24.2, "1000 K": 24.7}, "isochoric_specific_heat_at_298_K_J_per_g_K": 0.318, "mean_on_site_force_constant_N_per_m": {"Ba": 92, "La": 198, "O": 94}, "rms_displacement_along_one_axis_at_298_K_Å": {"Ba": 0.108, "La": 0.092, "O": 0.125}, "rms_displacement_along_one_axis_at_0_K_Å": {"Ba": 0.04, "La": 0.036, "O": 0.069}, "rms_displacement_by_axis_at_298_K_Å": {"Ba": {"a": 0.114, "b": 0.101, "c": 0.11}, "La": {"a": 0.092, "b": 0.092, "c": 0.091}, "O": {"a": 0.129, "b": 0.126, "c": 0.121}}}, "structure": {"cell": {"a": 6.579, "b": 17.229, "c": 6.58}, "sites": [["Ba", "8d", 0.0437, 0.1115, 0.4847], ["La", "4a", 0, 0, 0], ["La", "4c", 0.0596, 0.25, 0.9545], ["O", "4c", 0.4094, 0.25, 0.8643], ["O", "8d", 0.0501, 0.6396, 0.8991], ["O", "8d", 0.2044, 0.5255, 0.2956]], "relaxed_in": "r²SCAN", "starting_structure": "a calculated one from the Alexandria database"}, "ground_state": {"method": "r²SCAN", "program": "dft", "energy_above_hull_meV_per_atom": 70, "magnetic_order": "none"}, "notes_on_the_results": {"notes": ["The optical frequencies at Γ are without the shift of the longitudinal modes, which takes none above the highest.", "The zone's boundary is listed only where a wave doubles the cell. The softest mode there has 45% of its kinetic energy on Ba, 43% on La and 12% on O, and moves the atoms mostly along a.", "The remaining notes are on the crystal's structure and ground state.", "Another structure of this formula, one built by analogy in space group Pbam, lies 12 meV per atom below the crystal."]}, "run_times": {"this_property": ["r²SCAN single point, 137 runs: from 20 s (36 atoms, 32 k-points) to 80 s (72 atoms, 16 k-points) on 16 vCPUs (AMD EPYC), summing to 1.8 h.", "r²SCAN DFPT permittivity and Born charges with their ground state (36 atoms, 18 k-points, further k-points of its own for the field's response): 80 s on 16 vCPUs (AMD EPYC).", "phonopy, phonon spectrum and thermal properties from given force constants (36 atoms): 5 s on 4 vCPUs (AMD EPYC).", "phonopy, phonon density of states from given force constants (36 atoms): 2 s on 4 vCPUs (AMD EPYC).", "phonopy, phonon dispersion from given force constants (36 atoms): 2 s on 4 vCPUs (AMD EPYC).", "Together these used 29 vCPU-hours."]}}